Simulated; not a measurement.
{"formula": "Yb5Sn3", "space_group": "P6_3/mcm", "property": "a calculation that gave no result", "of": {"calculation": "a calculation of field gradients", "settings": {"element": "Sn", "spin_orbit": false}}, "method": {"name": "a calculation of field gradients, for the crystal as relaxed in r²SCAN", "program": "dft"}, "notes": ["The remaining notes are on the crystal's structure and ground state.", "r²SCAN binds trivalent Yb too weakly, by about 0.6 eV for each Yb atom beyond its usual error, and divalent YbCl₂ by 0.4, in our tests against measurement. It also puts Yb's filled 4f levels too high, which narrows the gap of a compound of divalent Yb or closes it."], "caution": "The crystal's structure or ground state is in some doubt; see the notes after the results.", "structure": {"cell": {"a": 9.1, "c": 6.723}, "sites": [["Yb", "4d", "1/3", "2/3", 0], ["Yb", "6g", 0.2756, 0, 0.25], ["Sn", "6g", 0.6225, 0, 0.25]], "relaxed_in": "r²SCAN", "starting_structure": "a calculated one from the Materials Project"}, "ground_state": {"method": "r²SCAN", "program": "dft", "energy_above_hull_meV_per_atom": 10, "magnetic_order": "ferrimagnetic", "kind_of_order_is_decided_in_this_method": false}, "notes_on_the_results": {"notes": ["It was stopped before it finished.", "The remaining notes are on the crystal's structure and ground state.", "The magnetic order is undecided, since the lowest states are too close to rank with confidence. DFT often gives a metal weak moments that the real one lacks, so this one's may not be real.", "Spin–orbit coupling takes the ground state's density of states at the Fermi level from 2.57 to 5.51 per eV per atom. So large a change may come from a sharp peak, and is then unreliable.", "Spin–orbit coupling takes the ground state's largest spin moment from 0.27 to 0.18 μB."]}, "run_times": {"this_calculation": ["r²SCAN single point with electric field gradients, with its SCF unconverged, 2 runs (16 atoms, 490 k-points, spin-polarised): 34 to 40 min each on 32 vCPUs.", "r²SCAN single point with electric field gradients, with its SCF unconverged (16 atoms, 288 k-points, spin-polarised): 1.7 h on 16 vCPUs (Intel Xeon).", "r²SCAN single point with electric field gradients, out of memory (16 atoms, 490 k-points, spin-polarised): 3 s on 32 vCPUs (AMD EPYC).", "Together these used 66 vCPU-hours."]}}